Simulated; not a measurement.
{"formula": "Sb8Te9", "space_group": "R-3m", "property": "electric field gradients and quadrupole couplings", "method": {"name": "r²SCAN+rVV10", "program": "dft", "known_error": "These runs use's own PAW data, which differ from the ground state's."}, "notes": ["The gradients are for atoms at rest. Vzz is the tensor's principal value of largest size. A coupling is the size of eQVzz/h, for the isotope's tabulated quadrupole moment Q (Stone, IAEA, INDC(NDS)-0833, 2021). A site's number counts its element's sites in the structure's order.", "Spin–orbit coupling is left out, which can move the gradients at and beside Sb and Te. In our tests it moved some heavy elements' by next to nothing, and Bi's in Bi₂Se₃ by over half."], "caution": "Some of these results are doubtful; see the notes after them.", "values": {"sites": {"Sb1": {"Vzz_1e21_V_per_m2": 1.59, "asymmetry": 0.0, "Vzz_axis": "along c", "isotope": "121Sb", "quadrupole_coupling_size_MHz": 20.9, "highest_NQR_line_MHz": 6.26}, "Sb2": {"Vzz_1e21_V_per_m2": -5.55, "asymmetry": 0.0, "Vzz_axis": "along c", "isotope": "121Sb", "quadrupole_coupling_size_MHz": 72.9, "highest_NQR_line_MHz": 21.9}, "Sb3": {"Vzz_1e21_V_per_m2": 0.81, "asymmetry": 0.0, "Vzz_axis": "along c", "isotope": "121Sb", "quadrupole_coupling_size_MHz": 10.7, "highest_NQR_line_MHz": 3.21}, "Sb4": {"Vzz_1e21_V_per_m2": 0.74, "asymmetry": 0.0, "Vzz_axis": "along c", "isotope": "121Sb", "quadrupole_coupling_size_MHz": 9.74, "highest_NQR_line_MHz": 2.92}, "Te1": {"Vzz_1e21_V_per_m2": 11.4, "asymmetry": 0.0}, "Te2": {"Vzz_1e21_V_per_m2": -4.14, "asymmetry": 0.0}, "Te3": {"Vzz_1e21_V_per_m2": 11.3, "asymmetry": 0.0}, "Te4": {"Vzz_1e21_V_per_m2": -3.84, "asymmetry": 0.0}, "Te5": {"Vzz_1e21_V_per_m2": -0.39, "asymmetry": 0.0}}}, "structure": {"cell": {"a": 4.294, "c": 103.923}, "sites": [["Sb", "6c", 0, 0, 0.1179], ["Sb", "6c", 0, 0, 0.174], ["Sb", "6c", 0, 0, 0.3523], ["Sb", "6c", 0, 0, 0.4133], ["Te", "3a", 0, 0, 0], ["Te", "6c", 0, 0, 0.0637], ["Te", "6c", 0, 0, 0.2344], ["Te", "6c", 0, 0, 0.2981], ["Te", "6c", 0, 0, 0.4676]], "relaxed_in": "r²SCAN+rVV10", "starting_structure": "a measured one from the Crystallography Open Database"}, "ground_state": {"method": "r²SCAN+rVV10", "program": "dft", "energy_above_hull_meV_per_atom": null, "magnetic_order": "none"}, "notes_on_the_results": {"notes": ["At Sb3, a coarser mesh of k-points changes the gradient by 8%.", "At Sb4, a coarser mesh of k-points changes the gradient by 20%.", "By Löwdin's projections in the DFT code, Sb1's p orbital along the axis of Vzz holds 0.92 electrons, and the two across it 0.93 each on average; Sb2's p orbital along the axis of Vzz holds 1.12 electrons, and the two across it 1.02 each on average; Sb3's p orbital along the axis of Vzz holds 0.92 electrons, and the two across it 0.92 each on average. These counts move charge from anions to cations, so they compare only between sites with like neighbours, and to about 0.03 electron. In our tests an imbalance of under 0.2 electron followed the gradient poorly.", "At Te1, Te2, Te3, Te4 and Te5, a coarser mesh of k-points may change the gradient by up to a quarter, or by 0.04 × 10²¹ V/m² where it is small.", "The remaining notes are on the crystal's structure and ground state.", "The ground state's bands, in r²SCAN+rVV10, touch or overlap only slightly, and that functional can close a real gap.", "Spin–orbit coupling takes the ground state's density of states at the Fermi level from 0.01 to 0.03 per eV per atom.", "We don't give the energy above the hull, which is in doubt."]}, "run_times": {"this_property": ["r²SCAN+rVV10 single point with electric field gradients (17 atoms, 484 k-points): 3.9 min on 4 vCPUs (Intel Xeon).", "r²SCAN+rVV10 single point with electric field gradients on a coarser k-mesh as a check (17 atoms, 196 k-points): 52 s on 4 vCPUs (Intel Xeon).", "r²SCAN+rVV10 single point (17 atoms, 100 k-points): 17 s on 16 vCPUs (AMD EPYC).", "Together these used 24 vCPU-minutes."]}}